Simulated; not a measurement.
{"formula": "La4RuPd", "space_group": "C2/c", "property": "relaxed structure and formation energy", "method": {"name": "r²SCAN", "program": "dft", "known_error": "On alloys and other crystals with few anions or none in our tests, it missed measured formation enthalpies by 0.05 eV per atom and volumes by 1.5% on average. Its competing phases and elements may have used any of our builds. Put on one zero, their energies agreed within 0.13 meV per atom in nine of ten, but about one magnetic run in fifty ended in another state."}, "notes": ["A learned potential took the relaxation's first steps, and DFT finished it. No distortion of lower symmetry was looked for, except any that an order of spins or orbitals brings, so the crystal may be unstable against one.", "The hull is built from a list of measured and predicted phases of these elements, in the same method. Most of those were relaxed by a learned potential and then loosely by DFT, which in a few left the potential's cell as it was.", "In our tests the cohesive energies of 22 transition metals missed by 0.4 eV per atom on average, and a compound carries its elements' errors in proportion.", "The states at the Fermi level are averaged over about 0.1 eV.", "A label such as La1 counts that element's sites, in the structure's order.", "The formation energy is relative to double hcp La, hcp Ru and fcc Pd (ferromagnetic in r²SCAN, unlike the real metal; the moments lower that metal by about 10 meV per Pd atom).", "Our list of phases has no other structure of this formula, so none was compared."], "caution": "Some of these results are doubtful; see the notes after them.", "values": {"formation_energy_eV_per_atom": -0.426, "energy_above_hull_meV_per_atom": 37, "cohesive_energy_eV_per_atom": 4.78, "band_gap_eV": 0.0, "states_at_fermi_level_per_eV_per_atom": 0.9, "unenhanced_sommerfeld_coefficient_mJ_per_K2_per_mol_of_atoms": 2.13, "density_g_per_cm3": 7.23, "volume_Å3_per_atom": 29.22, "magnetic_order": "ferromagnetic", "kind_of_order_is_decided_in_this_method": true, "net_moment_μB_per_formula_unit": 0.32, "dimensions_of_bonding": 3, "is_polar": false, "nearest_neighbours_Å": {"La–Ru": 2.79, "La–Pd": 2.9}, "neighbours": {"La1": "2 Ru at 2.79 and 2.83 Å (71° apart), 2 Pd at 3.25 and 3.46 Å and 7 La at 3.36 to 3.97 Å", "La2": "2 Pd at 2.90 and 3.19 Å, 2 Ru at 3.18 and 3.37 Å and 7 La at 3.61 to 3.97 Å", "Ru": "8 La (4 at 2.79 to 2.83 and 4 at 3.18 to 3.37 Å) and 2 Ru at 3.25 Å", "Pd": "8 La at 2.90 to 3.46 Å"}, "lowest_mixture_of_other_formulas": [{"formula": "La4Ru", "space_group": "I4_1/amd", "share_of_atoms": 0.417, "formation_energy_eV_per_atom": -0.244, "structure_is_from": "Alexandria"}, {"formula": "LaPd", "space_group": "Cmcm", "share_of_atoms": 0.333, "formation_energy_eV_per_atom": -0.844, "structure_is_from": "the Materials Project"}, {"formula": "La2Ru", "space_group": "Pnma", "share_of_atoms": 0.25, "formation_energy_eV_per_atom": -0.319, "structure_is_from": "OQMD"}], "energy_above_that_mixture_meV_per_atom": 37}, "structure": {"cell": {"a": 8.674, "b": 12.734, "c": 6.504, "beta": 102.46}, "sites": [["La", "8f", 0.106, 0.1658, 0.0247], ["La", "8f", 0.1882, 0.4175, 0.4397], ["Ru", "4e", 0, 0.0004, 0.25], ["Pd", "4e", 0, 0.6227, 0.25]], "relaxed_in": "r²SCAN", "before_relaxation": {"source": "a calculated one from the Alexandria database", "space_group": "C2/c", "cell": {"a": 8.679, "b": 12.755, "c": 6.475, "beta": 102.8}, "sites": [["La", "8f", 0.1071, 0.1685, 0.0273], ["La", "8f", 0.191, 0.4183, 0.4346], ["Ru", "4e", 0, 0.0004, 0.25], ["Pd", "4e", 0, 0.6233, 0.25]]}}, "notes_on_the_results": {"notes": ["DFT often gives a metal weak moments that the real one lacks, so this one's may not be real."]}, "run_times": {"relaxation_and_ground_state": ["The learned potential PET-MAD, first guess at the structure, which DFT may not use (12 atoms): 23 s on 4 vCPUs (AMD EPYC).", "r²SCAN single point, 2 runs (12 atoms): 19 s (96 k-points, light settings) and 38 s (30 k-points, spin-polarised) on 4 vCPUs (AMD EPYC).", "r²SCAN single point, 11 runs (12 atoms): from 17 s (270 k-points) to 73 s (270 k-points, spin-polarised) on 16 vCPUs (AMD EPYC), summing to 6.1 min.", "r²SCAN relaxation (12 atoms, 120 k-points, spin-polarised, 7 steps): 73 s on 16 vCPUs (AMD EPYC).", "r²SCAN single point with band energies (12 atoms, 270 k-points, bands at 188 k-points, spin-polarised): 1.8 min on 16 vCPUs (AMD EPYC).", "Together these used 2.5 vCPU-hours."]}}